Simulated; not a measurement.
{"formula": "Ca4Ta2O9", "space_group": "P2_1/c", "property": "point defect", "of": {"defect": "Li on Ca's site", "site": ["Ca", "4e", 0.3773, 0.0183, 0.0715]}, "method": {"name": "r²SCAN supercell at one k-point, searched from several starting structures in PBEsol, corrected for its size, and set against HSE06's band edges", "program": "VASP 6.6.1, with our DFT code for the band edges and the permittivity, and pydefect 0.10.1 for the correction", "known_error": "Twenty-four acceptors' levels were 0.26 eV from measured ones on average, and mostly too deep, and localised holes were up to 0.8 eV too deep; formation energies were 0.5 eV off for Schottky and Frenkel pairs, nearly all in halides, and a like calculation of neutral oxygen vacancies was 0.8 eV off."}, "notes": ["This Li has no valence electron left to give once the defect's charge is −1, so at +1 the further holes are on the host's atoms. Only the nearest neighbours are listed, so longer bonds may be left out. In such a compound of Ta, HSE06's gap may be too wide as well as too narrow, and the levels' depths err with it. The edges' error also passes into the formation energies of charged states, and of those with a shallow or localised carrier.", "The remaining notes are on the crystal's structure and ground state.", "In a wide-gap oxide of Ti, V, Nb, Ta, Mo or W, the gap in r²SCAN is typically 0 to 15% below the measured edge of absorption, by our tests."], "caution": "Some of these results are doubtful; see the notes after them.", "values": {"host_band_gap_eV": 5.58, "stable_charges": [1, 0, -1], "further_charges_may_be_stable": true, "transition_levels": [{"charges": "+1/0", "above_valence_band_eV": null, "below_conduction_band_eV": null}, {"charges": "0/-1", "above_valence_band_eV": 1.26, "below_conduction_band_eV": 4.32, "kind": "hole localised at the defect"}], "formation_energy_with_fermi_level_at_valence_band_top_eV": {"+1": 1.05, "0": 1.53, "-1": 2.78}, "formation_energy_with_fermi_level_in_mid_gap_eV": -0.01, "growth_for_these_energies": {"favours_the_defect": "most", "chemical_potentials_from_elements_at_0_K_eV": {"Li": -2.83, "Ca": -5.67}, "in_equilibrium_with": ["O₂ gas at 1000 K and 1 bar", "solid Ca₂Ta₂O₇ (structure by analogy)", "solid Li₃TaO₄ from the Materials Project"]}, "unpaired_electrons": {"+1": 0, "0": 1, "-1": 0}, "capture_of_a_carrier": {"charge_before": 0, "captures": "electron", "zero_phonon_line_eV": 4.32, "relaxation_energy_eV": 1.52, "mean_phonon_energy_meV": 55, "huang_rhys_factor": 27.9, "classical_barrier_to_nonradiative_capture_eV": 1.29, "emission_peak_if_radiative_eV": 2.8, "emission_width_at_300_K_eV": 0.77}}, "structure": {"cell": {"a": 9.807, "b": 5.519, "c": 17.046, "beta": 124.04}, "sites": [["Ca", "2a", 0, 0, 0], ["Ca", "2d", 0.5, 0, 0.5], ["Ca", "4e", 0.0463, 0.0196, 0.395], ["Ca", "4e", 0.2855, 0.5033, 0.7709], ["Ca", "4e", 0.3773, 0.0183, 0.0715], ["Ta", "4e", 0.174, 0.5079, 0.3358], ["Ta", "4e", 0.3322, 0.5105, 0.1641], ["O", "4e", 0.0458, 0.699, 0.7498], ["O", "4e", 0.1226, 0.6154, 0.4238], ["O", "4e", 0.172, 0.1702, 0.5533], ["O", "4e", 0.1979, 0.7039, 0.6293], ["O", "4e", 0.2236, 0.0923, 0.735], ["O", "4e", 0.2638, 0.2103, 0.4038], ["O", "4e", 0.378, 0.6783, 0.3987], ["O", "4e", 0.4434, 0.6183, 0.1069], ["O", "4e", 0.48, 0.2089, 0.2176]], "relaxed_in": "r²SCAN", "starting_structure": "a calculated one from the Materials Project"}, "ground_state": {"method": "r²SCAN", "program": "our DFT code", "energy_above_hull_meV_per_atom": 0, "magnetic_order": "none"}, "notes_on_the_results": {"notes": ["Charges from +3 to −1 were calculated, in a supercell of 120 atoms whose images lie 11.0 Å apart. There, at one mean-value k-point, away from Γ, VASP relaxed 18 defect structures with PBEsol, and then, with r²SCAN, the best at each charge that the defect held. A relaxation stops, often at its first step in the second functional, once it is predicted to gain under 4 meV more in the first or 8 meV in the second, and that gain is counted. One that runs out of steps may have up to 50 meV left. The size correction (after Kumagai and Oba) uses a static permittivity of 19 to 36 by axis. Of three sites it is on the one that is lowest at a charge of −1, by 0.19 and 0.52 eV in PBEsol. Its other charges were started only there, and on another site its levels may differ. Of the five sites that Ca has, only three were calculated.", "Aligned by the mean electrostatic potential, HSE06's valence-band top lies 0.74 eV below r²SCAN's, and its conduction-band bottom 0.34 eV above r²SCAN's, whose gap is 4.50 eV with the supercell's settings. These values leave out spin–orbit coupling, which narrows the ground state's gap by 0.05 eV. Unless it is said below, a deep level stays put while those edges move, so its depth changes by that edge's shift.", "The level (+1/0) isn't settled, since if the localised hole comes out too deep, it comes out too near the valence band. The crossing (+1/−1) doesn't depend on that, and lies 0.87 eV above the valence-band top. At the level (0/−1) the hole is localised on a single O (one with 2 Ca, 1 Li and 1 Ta neighbours). Its energy is taken from the orbital that it empties, in the distorted cell with that orbital filled, since r²SCAN would spread it out, and moves with the valence-band top from r²SCAN to HSE06.", "At a charge of −1, it has 3 O at 1.93 to 2.00 Å, where Ca had 6 O at 2.28 to 2.74 Å (of which 3 O are now 3.25 to 3.55 Å away), and lies 1.0 Å off the site. At a charge of +1, it has 3 O at 1.90 to 2.00 Å, where Ca had 6 O at 2.28 to 2.74 Å (of which 3 O are now 2.95 to 3.51 Å away), and lies 0.7 Å off the site, and one O atom has moved 1.7 Å off its site, and two O have formed a bond of 1.51 Å. At a charge of 0 the defect has the localised hole. 69% of its orbital is on one O, with 19% on another O nearby. The first O's bond to Ta, of 1.90 Å, lengthens by 0.18 Å, its bond to Li, of 1.96 Å, hardly changes, and its 2 bonds to Ca, of 2.28 to 2.39 Å, lengthen by between 0.04 and 0.12 Å.", "At a charge of 0 the defect can capture an electron from the conduction-band bottom, which frees 4.32 eV. The atoms then move, by 3.8 amu^½ Å in mass-weighted distance, and give 1.52 eV to phonons, so the emission peaks at 2.80 eV. Of that relaxation, 0.33 eV is the correction for the cell's size, mostly for the ions' polarisation beyond it. The motion and its forces are only those within the cell. By the forces that set off that motion, the phonons' mean energy is 55 meV, and so the Huang–Rhys factor is 28. That makes the band 0.68 eV wide at half its height in the cold, and 0.77 eV at 300 K. The two states' parabolas cross 1.3 eV up, which is the classical barrier to capture without light. Any error in HSE06's gap passes into these energies. Stiff modes rule the phonons' mean energy, so the Huang–Rhys factor is a lower bound. The electron is taken from its band's edge, though by this method it first traps itself in this crystal, by 0.35 eV, which would lower the zero-phonon line by as much. In our tests in GaN, this method's emission peaks were 0.15 to 0.9 eV too low.", "These further numbers aren't settled. A state at a charge of +2 isn't counted, since this method can't put a further, loosely held hole on the same footing as the trapped first one. If it is counted, then by r²SCAN's own states, at +3, +2, +1, 0 and −1, without the trapped one, (+2/0) lies 0.85 eV above the valence-band top.", "By this method a hole also traps itself in the perfect crystal, by 1.06 eV, so no more than the rest of its depth binds it to the defect.", "These numbers aren't settled, and are only for information. Counted from the valence-band top, the runs put the level (+1/0) at 0.47 eV.", "O₂ is taken as no richer than at 1000 K and 1 bar, and all else is at 0 K. With the Fermi level less than 2.79 eV below the conduction-band bottom its energy is below zero, so it would form until it had pushed the Fermi level back."]}, "run_times": {"this_property": ["Our DFT code, r²SCAN single point (60 atoms, 16 k-points): 13 s on 16 vCPUs (AMD EPYC).", "Our DFT code, HSE06 single point with band energies (60 atoms, 8 k-points, bands at 3 k-points): 5.3 min on 32 vCPUs (AMD EPYC).", "Our DFT code, r²SCAN single point with band energies (60 atoms, 30 k-points, bands at 4 k-points): 22 s on 16 vCPUs (AMD EPYC).", "Our DFT code, r²SCAN DFPT Γ-point phonons, permittivity and Born charges with their ground state (60 atoms, 16 k-points, further k-points of its own for the field's response): 6.3 min on 16 vCPUs (AMD EPYC).", "pydefect, finite-size charge corrections, 28 runs: 2 to 5 s each on 4 vCPUs, summing to 71 s.", "Its runs, timed or not, include those on the perfect crystal, and any on an element, but not those behind its hull of competing phases."]}}